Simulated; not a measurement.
{"formula": "Sc3Ni2Si2", "space_group": "Pbcm", "property": "plasma frequency and Fermi velocity", "method": {"name": "r²SCAN", "program": "The DFT code and BoltzTraP2 26.3.1", "known_error": "In our tests on 28 metals, its plasma frequencies missed the measured ones by 13% in the median and were mostly too high, most of all in the magnets Fe and FeSn, at 1.7 and 2.6 times the measured."}, "notes": ["BoltzTraP2 interpolated the bands from 1428 irreducible k-points. The sums over the Fermi surface are at 300 K, without spin–orbit coupling. The plasma frequency is Drude's, unscreened. All electrons are taken to have one mean free path λ, which isn't calculated. Correlations that make electrons heavier are left out."], "values": {"plasma_frequency_eV": 2.19, "rms_fermi_velocity_1e5_m_per_s": 1.91, "resistivity_times_mean_free_path_1e-16_ohm_m2": 21.1, "lowest_plasma_frequency_eV": 1.86, "highest_plasma_frequency_eV": 2.71, "resistivity_times_mean_free_path_along_best_axis_1e-16_ohm_m2": 15.3, "resistivity_times_mean_free_path_along_worst_axis_1e-16_ohm_m2": 26.2}, "structure": {"cell": {"a": 5.231, "b": 7.27, "c": 11.872}, "sites": [["Sc", "4d", 0.1333, 0.2452, 0.25], ["Sc", "8e", 0.3658, 0.602, 0.103], ["Ni", "8e", 0.1226, 0.5382, 0.5897], ["Si", "4c", 0.1536, 0.25, 0], ["Si", "4d", 0.3526, 0.8927, 0.25]], "relaxed_in": "r²SCAN", "starting_structure": "a calculated one from the Alexandria database"}, "ground_state": {"method": "r²SCAN", "program": "dft", "energy_above_hull_meV_per_atom": 15, "magnetic_order": "none"}, "notes_on_the_results": {"notes": ["The plasma frequency is 2.71 eV along b, 1.89 along c and 1.86 along a, with a root mean square of 2.19. On their own k-mesh, these sums have 0.81 states per eV and atom at the Fermi level.", "The resistivity times λ is 15.3 × 10⁻¹⁶ Ω m² along b, 25.9 along c and 26.2 along a, with a harmonic mean of 21.1."]}, "run_times": {"this_property": ["r²SCAN single point with band energies, 18 runs (28 atoms, 108 k-points): from 21 s (bands at 90 k-points) to 84 s (bands at 230 k-points) on 16 vCPUs, summing to 17 min.", "BoltzTraP2, band interpolation and Boltzmann transport, 5 runs (28 atoms, 13 bands): from 3 s (40 irreducible k-points) to 13 s (1,428 irreducible k-points) on 4 vCPUs (AMD EPYC), summing to 26 s.", "Together these used 4.5 vCPU-hours."]}}